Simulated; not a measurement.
{"formula": "RhAl", "space_group": "Pm-3m", "property": "relaxed structure and ground state", "method": {"name": "HSEsol", "program": "dft", "in_general": "The crystal is relaxed with density functional theory in a plane-wave PAW code, using HSEsol, a hybrid of PBEsol with a quarter of exact exchange at short range, with spin. DFT starts from a learned potential's guess (PET-MAD or PET-OMat) where that lies near the starting structure, and from the starting structure too where the guess goes far. A few collinear magnetic orders are tried wherever a moment survives, and the relaxation keeps the starting symmetry unless such an order lowers it. All this is at 0 K, for perfectly ordered crystals, without zero-point energy, spin–orbit coupling, a Hubbard U or long-range dispersion forces. Here r²SCAN relaxes each crystal first and searches its magnetic orders. HSEsol then relaxes it again on a coarser k-mesh, and its energy is corrected to the usual mesh by the change that r²SCAN shows between the two. In HSE06, where we tested it, that leaves an error of about 2 meV per atom in an insulator, and up to 20 in a metal. Where both functionals give a crystal no moments and a gap of over 0.15 eV, and r²SCAN shows that the coarser mesh displaces its structure, that is corrected in the same way.", "caveats": ["HSEsol keeps HSE06's screening length, which HSE06's authors chose partly by its agreement with 13 solids' measured band gaps."]}, "notes": ["HSEsol began from r²SCAN's result, and ran on a coarser k-mesh. Its energy is corrected to the usual mesh by the change that r²SCAN shows between the two, which in a metal leaves it uncertain by 5 to 20 meV per atom."], "values": {"volume_Å3_per_atom": 12.85, "density_g_per_cm3": 8.39, "formation_energy_eV_per_atom": -1.371, "band_gap_eV": 0.0, "magnetic_order": "none"}, "structure": {"cell": {"a": 2.951}, "sites": [["Rh", "1a", 0, 0, 0], ["Al", "1b", 0.5, 0.5, 0.5]], "relaxed_in": "HSEsol", "starting_structure": "a calculated one from the Materials Project", "before_relaxation": {"space_group": "Pm-3m", "cell": {"a": 2.977}, "sites": [["Rh", "1a", 0, 0, 0], ["Al", "1b", 0.5, 0.5, 0.5]]}}, "notes_on_the_results": {"notes": ["Relaxed RhAl: space group Pm-3m, 2 atoms in the primitive cell, 12.85 Å³ per atom, 8.39 g/cm³", "Neighbours: Rh has 8 Al at 2.56 Å and 6 Rh at 2.95 Å. Al has 8 Rh at 2.56 Å and 6 Al at 2.95 Å.", "Formation energy: −1.371 eV per atom, from fcc Rh (space group Fm-3m) and fcc Al (space group Fm-3m).", "Magnetism: no moments. No lower state with moments came from a search in r²SCAN, or from a start with high spins in HSEsol.", "r²SCAN had relaxed the crystal to 13.20 Å³ per atom.", "Band gap (HSEsol): none, so it is a metal."]}, "run_times": {"this_calculation": ["r²SCAN single point, 6 runs (2 atoms): from 2 s (2,048 k-points, light settings) to 8 s (2,048 k-points, spin-polarised, light settings) on 4 vCPUs, summing to 31 s.", "r²SCAN relaxation, 2 runs (2 atoms): 4 s (8,788 k-points, 4 steps) and 5 s (3,456 k-points, 5 steps) on 4 vCPUs.", "HSEsol single point, 3 runs (2 atoms, 13×13×13 k-mesh): from 62 s to 97 s (spin-polarised) on 16 vCPUs (AMD EPYC), summing to 3.9 min.", "HSEsol relaxation (2 atoms, 13×13×13 k-mesh, 4 steps): 2.4 min on 16 vCPUs (Intel Xeon).", "Together these used 1.7 vCPU-hours."]}}